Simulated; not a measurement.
{"formula": "Ag3Zn2In", "space_group": "Pmmn", "property": "plasma frequency and Fermi velocity", "method": {"name": "r²SCAN", "program": "The DFT code and BoltzTraP2 26.3.1", "known_error": "In our tests on 28 metals, its plasma frequencies missed the measured ones by 13% in the median and were mostly too high, most of all in the magnets Fe and FeSn, at 1.7 and 2.6 times the measured."}, "notes": ["BoltzTraP2 interpolated the bands from 1160 irreducible k-points. The sums over the Fermi surface are at 300 K, without spin–orbit coupling. The plasma frequency is Drude's, unscreened. All electrons are taken to have one mean free path λ, which isn't calculated. Correlations that make electrons heavier are left out."], "values": {"plasma_frequency_eV": 7.48, "rms_fermi_velocity_1e5_m_per_s": 12.3, "resistivity_times_mean_free_path_1e-16_ohm_m2": 11.4, "lowest_plasma_frequency_eV": 6.95, "highest_plasma_frequency_eV": 8.26, "resistivity_times_mean_free_path_along_best_axis_1e-16_ohm_m2": 9.65, "resistivity_times_mean_free_path_along_worst_axis_1e-16_ohm_m2": 12.9}, "structure": {"origin_choice": 2, "cell": {"a": 4.628, "b": 9.093, "c": 4.895}, "sites": [["Ag", "2a", 0.25, 0.25, 0.0599], ["Ag", "4e", 0.25, 0.5742, 0.1021], ["Zn", "4e", 0.25, 0.0776, 0.5893], ["In", "2b", 0.25, 0.75, 0.592]], "relaxed_in": "r²SCAN", "starting_structure": "a calculated one from the Alexandria database"}, "ground_state": {"method": "r²SCAN", "program": "dft", "energy_above_hull_meV_per_atom": 44, "magnetic_order": "none"}, "notes_on_the_results": {"notes": ["The plasma frequency is 8.26 eV along a, 7.16 along c and 6.95 along b, with a root mean square of 7.48. On their own k-mesh, these sums have 0.24 states per eV and atom at the Fermi level.", "The resistivity times λ is 9.65 × 10⁻¹⁶ Ω m² along a, 12.0 along c and 12.9 along b, with a harmonic mean of 11.4."]}, "run_times": {"this_property": ["r²SCAN single point with band energies, 8 runs (12 atoms, 216 k-points): from 8 s (bands at 80 k-points) to 31 s (bands at 320 k-points) on 16 vCPUs (AMD EPYC), summing to 2.8 min.", "BoltzTraP2, band interpolation and Boltzmann transport, 4 runs (12 atoms, 8 bands): from 16 s (1,160 irreducible k-points) to 19 s (183 irreducible k-points) on 4 vCPUs (AMD EPYC), summing to 71 s.", "Together these used 50 vCPU-minutes."]}}